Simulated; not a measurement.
{"property": "adsorption energy beyond DFT", "adsorbate": "EtOH", "adsorbate_name": "ethanol", "adsorbate_formula": "C2H6O", "surface": "bare monoclinic ZrO₂(-111)", "series": ["Adsorption of water and the alcohols, ROH, on bare monoclinic ZrO₂(-111), changing the group R", "Adsorption of ethyl compounds, EtX, on bare monoclinic ZrO₂(-111), changing the head group X", "Adsorption of EtOH on bare oxides, changing the oxide", "Adsorption of EtOH on monoclinic ZrO₂(-111), changing how the surface is ended"], "definition": "The energy of the slab with one adsorbate, less those of the relaxed clean slab and the free adsorbate, so that a negative one means binding. It has no zero-point, thermal or spin–orbit term.", "slab": "The slab was cut from the bulk crystal, with 3 trilayers, of which the lowest is held. Its back is bare and relaxed. Its cell has 72 O and 36 Zr, and one adsorbate on one side, which is 0.75 per nm².", "structures": "A value beyond DFT is from single points on r²SCAN+rVV10's lattice and structures, and not at its own minimum. The structure with the adsorbate is the lowest found in which it stays whole, from poses that learned potentials proposed. Its O is bonded to 1 Zr of the surface. It donates 1 hydrogen bond.", "methods": {"RPA": "Exact exchange and the RPA's correlation on PBEsol's orbitals, with PAW, cutoffs of 570 eV for the orbitals and 200 eV for the response, and the DFT code's own corrections for that cutoff and for the mesh. It takes the whole slab, without spin, in a cell 24 Å high, with the Γ point, and the free adsorbate in a box. rSE adds renormalised single excitations.", "the functionals": "Plane-wave PAW DFT, with a dipole correction and Gaussian smearing of 0.01 eV, extrapolated to none. r²SCAN+rVV10 relaxed the slabs at a cutoff of 570 eV with the Γ point. rev-vdW-DF2, RPBE-D3, HSE06-D3 and ωB97M-V are self-consistent single points on those structures, at 510 eV (570 for ωB97M-V). D3 is the dftd3 library's, with zero damping for RPBE and Becke–Johnson damping for HSE06. The free adsorbate is in a box, at Γ, relaxed from a conformer that the learned potential OrbMol chose. The DFT code's cutoffs are the middle of a smooth edge, and its single points have its search for lower electronic states. The slab's runs have no spin, and that with the adsorbate was tested for a magnetic state."}, "known_errors": {"beyond DFT": "This sort of face and adsorbate is unchecked against measurements. Against 13 measured energies of small molecules on bare TiO₂, RPA+rSE erred by 0.23 eV (29%) on average, nearly all by binding too strongly, which missed our marks; RPA erred by 0.06 eV (8%) on average, which met our marks; r²SCAN+rVV10 erred by 0.14 eV (18%) in the same cases. rSE can overshoot in bonds to a metal with an empty d shell. In 76 adsorptions on covalent faces, mostly weak ones (with a median of 0.4 eV), correcting a cluster to CCSD(T) moved RPA+rSE by 0.03 eV (6%) on average, and the RPA alone lay 0.09 eV (17%) from the result. In tests of convergence alone, a finer mesh or a higher response cutoff moved the RPA by 0.01 eV (1%) on average.", "the functionals": "Against 25 measured energies of small molecules on bare MgO, TiO₂ and ZnO, r²SCAN+rVV10 passed our check. It missed them by 0.12 eV on average (20% of their mean), always binding too strongly, and changes between like cases by 0.08 eV (23%). The other methods' errors in the energies were 9% in rev-vdW-DF2, 17% in RPBE-D3, 24% in HSE06-D3 and 19% in ωB97M-V. In 76 adsorptions of molecules on silicon and, less often, its oxide and nitride, mostly weak ones, the mean differences from our values corrected to CCSD(T) were 8% (0.05 eV) for r²SCAN+rVV10, 10% for rev-vdW-DF2, 12% for ωB97M-V, 15% for RPBE-D3 and 17% for HSE06-D3. In 70 random cases, two searches that were at least as thorough as this one differed by over 0.05 eV in five (by up to 1.2 eV, or about 50%), and in a sixth only one of them found a minimum with the molecule whole. So a lower structure is missed in a few per cent or more. In 25 cases, 1.3 to 2 times the area moved the energy by 0.02 eV on average (1%), and 0.19 at most. In 27 cases on nine crystalline faces, a slab half as thick again moved it by 0.01 eV on average (1%) and 0.08 at most, but on rutile TiO₂(110) the thickness moved it by up to 0.3 eV (12%)."}, "adsorption_energy_eV": {"RPA+rSE": -1.48, "RPA": -1.29, "r²SCAN+rVV10": -1.5, "rev-vdW-DF2": -1.34, "RPBE-D3": -1.19, "HSE06-D3": -1.5, "ωB97M-V": -1.51}, "agreement": "All the methods agree on the sign.", "parts_of_RPA+rSE_eV": {"without_correlation": -0.46, "RPA_correlation": -0.83, "single_excitations": -0.19}, "structure": {"about": "In Å, from the slab's nearest atom, with z along the outward normal.", "cell_ang": [[11.97, 0.0, 0.0], [-4.981, 11.115, 0.0], [0.0, 0.0, 30.0]], "adsorbate": ["C 2.29 3.46 2.38", "C 2.03 2.06 1.88", "O 1.21 2.12 0.71", "H 1.35 3.96 2.61", "H 2.81 4.05 1.62", "H 2.91 3.44 3.27", "H 2.98 1.56 1.64", "H 1.51 1.46 2.63", "H 0.72 1.22 0.53"], "nearest_atoms_of_the_slab": ["O 0.00 0.00 0.00", "Zr 1.63 2.93 -1.35", "O -0.40 2.36 -1.33", "O 3.63 2.52 -0.64", "Zr -1.62 0.74 -0.97", "O 2.06 0.93 -1.96", "Zr 1.05 -1.00 -1.47", "O 3.59 6.34 -0.46", "O 0.48 4.71 -1.03", "Zr 4.74 4.43 -0.94", "Zr 4.13 0.48 -1.19", "O 2.91 -1.07 -0.45", "O -0.71 -0.21 -2.49", "O 2.82 4.51 -2.13", "O -2.74 2.63 -0.45", "O 6.28 3.57 -0.02"]}, "run_times": ["the RPA on PBEsol's orbitals, in the DFT code, 2 runs (108 to 117 atoms): 74 s each on one H200.", "the RPA on PBEsol's orbitals, for the free adsorbate, in the DFT code (9 atoms): 27 s on one H100."]}